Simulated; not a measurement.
{"formula": "As2Se2S", "space_group": "C2/m", "property": "quasiparticle band gap", "method": {"name": "G₀W₀ from r²SCAN, without phonons or spin–orbit coupling, but for the values that name the coupling", "program": "dft", "known_error": "In our tests on 44 semiconductors without heavy atoms, none an oxide, G₀W₀ from r²SCAN missed the measured band gap by 0.15 eV on average, and was more often too wide."}, "notes": ["For the gap with spin–orbit coupling, each band edge is moved as the coupling moves it in r²SCAN.", "The DFT code gives the quasiparticle levels, and our own scripts extrapolate them in plane waves and k-points and interpolate them onto a denser mesh of k-points."], "caution": "The crystal's structure or ground state is in some doubt; see the notes after the results.", "structure": {"cell": {"a": 20.328, "b": 3.684, "c": 6.697, "beta": 108.7}, "sites": [["As", "4i", 0.1452, 0, 0.3189], ["As", "4i", 0.3272, 0, 0.1258], ["Se", "4i", 0.0879, 0, 0.9375], ["Se", "4i", 0.4243, 0, 0.597], ["S", "4i", 0.2545, 0, 0.7811]], "relaxed_in": "r²SCAN+rVV10", "starting_structure": "a calculated one from the Alexandria database"}, "values": {"band_gap_eV": 1.24, "gap_type": "direct", "valence_top_at": "Γ", "conduction_bottom_at": "Γ", "least_direct_gap_eV": 1.24, "numerical_error_eV": 0.05, "quasiparticle_weight_at_valence_top": 0.75, "quasiparticle_weight_at_conduction_bottom": 0.77, "gap_between_the_same_states_in_r²SCAN_eV": 0.88, "gap_between_the_same_states_with_bare_exchange_eV": 5.3, "band_gap_with_spin_orbit_eV": 1.21, "least_direct_gap_with_spin_orbit_eV": 1.21}, "measured": ["Measured on As40S20Se40 (amorphous): optical gap 1.94 eV.", "Measured on As2SSe2 (amorphous): optical gap 1.62 eV (298 K, photon energy where absorption coefficient is about 8 cm-1, optical transmission)."], "ground_state": {"method": "r²SCAN+rVV10", "program": "dft", "energy_above_hull_meV_per_atom": 39, "band_gap_eV": 0.85, "magnetic_order": "none"}, "notes_on_the_results": {"notes": ["G₀W₀ starts from r²SCAN without rVV10, whose gap on this structure is 0.87 eV.", "On 48 k-points, with the screening and the empty bands cut off at 100 eV, G₀W₀'s gap is an unconverged 1.16 eV. Extrapolating the mesh, from 25 and 48 points, changes that by −0.01 eV. Extrapolating the basis, by runs with harder PAW files and cutoffs of up to 260 eV on a coarser mesh, and by a remainder that is fitted to higher cutoffs in small cells, changes it by +0.08 eV. The numerical error is about ±0.05 eV, mostly from the basis.", "The remaining notes are on the crystal's structure and ground state.", "The crystal's relaxation moved far from the starting structure.", "Another structure of this formula, one from our own calculations in space group P1, whose strongest bonds, judged by their lengths, form layers, lies 38 meV per atom below the crystal."]}, "run_times": {"this_property": ["G₀W₀@r²SCAN quasiparticle energies with their ground state, 3 runs (10 atoms): from 15 s (25 k-points, 607 bands, 100 eV screening cutoff) to 64 s (6 k-points, 2,329 bands, 260 eV screening cutoff) on 16 vCPUs (AMD EPYC), summing to 1.8 min.", "G₀W₀@r²SCAN quasiparticle energies with their ground state, 3 runs (10 atoms, 6 k-points): from 16 s (607 bands, 100 eV screening cutoff) to 54 s (1,211 bands, 165 eV screening cutoff) on 4 vCPUs (AMD EPYC), summing to 95 s.", "r²SCAN+rVV10 single point with band energies (10 atoms, 135 k-points, bands at 19 k-points): 10 s on 16 vCPUs (AMD EPYC).", "r²SCAN+rVV10 single point with band energies (10 atoms, 135 k-points, bands at 1 k-point): 14 s on 4 vCPUs (AMD EPYC).", "r²SCAN single point, 2 runs (10 atoms): 7 s (36 k-points) and 19 s (160 k-points) on 4 vCPUs (AMD EPYC).", "r²SCAN single point with band energies (10 atoms, 135 k-points, bands at 138 k-points): 9 s on 16 vCPUs (AMD EPYC).", "r²SCAN single point with band energies, 2 runs (10 atoms, 135 k-points): 11 s (bands at 16 k-points) and 13 s (bands at 15 k-points) on 4 vCPUs (AMD EPYC).", "r²SCAN+SOC single point with band energies (10 atoms, 60 k-points, with a search for the band edges over many further k-points): 15 s on 16 vCPUs (AMD EPYC).", "r²SCAN single point with band energies (10 atoms, 135 k-points, bands at 1 k-point): 12 s on 4 vCPUs (AMD EPYC).", "Together these used 49 vCPU-minutes."]}}